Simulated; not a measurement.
{"formula": "CaBiIrO6", "space_group": "P-31c", "property": "band gap", "method": {"name": "HSE06, without phonons or spin–orbit coupling", "program": "dft", "known_error": "In our one test on a magnet of a 4d or 5d metal HSE06's gap was about 2 eV wider than the measured one, and in 44 magnetic insulators of 3d metals it missed by 0.7 eV on average."}, "notes": ["Whether the gap is direct is judged in the zone of the magnetic cell, which is twice as large as the crystal's primitive cell and folds its bands.", "Spin–orbit coupling, which is left out, may narrow or close this gap.", "In our tests on 266 insulators with bismuth, it took 0.45 eV off the gap in the median, and up to 1.7.", "HSE06 with spin–orbit coupling isn't set up here for magnets.", "An atomic sphere holds only a third to three quarters of a 4d or 5d ion's spin.", "The remaining notes are on the crystal's structure and ground state.", "Without a U, r²SCAN can turn an insulating oxide or halide with moments into a metal.", "The magnetic orders were compared without spin–orbit coupling, which is strong on Ir, and can change which is lowest.", "r²SCAN can give a metal moments that are too large, or that the real one lacks, and can choose the wrong order."], "caution": "Some of these results are doubtful; see the notes after them.", "values": {"band_gap_eV": 0.15, "gap_type": "indirect", "least_direct_gap_eV": 0.19, "band_gap_with_spin_orbit_eV": null, "sizes_of_the_largest_moments_within_atomic_spheres_μB": {"Ir": 1.05, "O": 0.22}}, "structure": {"cell": {"a": 5.536, "c": 8.996}, "sites": [["Ca", "2c", "1/3", "2/3", 0.25], ["Bi", "2b", 0, 0, 0], ["Ir", "2d", "2/3", "1/3", 0.25], ["O", "12i", 0.0494, 0.3801, 0.6293]], "relaxed_in": "r²SCAN", "starting_structure": "a calculated one from the Alexandria database"}, "ground_state": {"method": "r²SCAN", "program": "dft", "energy_above_hull_meV_per_atom": 101, "band_gap_eV": 0.0, "band_gap_with_spin_orbit_eV": 0.0, "magnetic_order": "antiferromagnetic"}, "notes_on_the_results": {"notes": ["HSE06 can hold up moments and open a false gap in a compound of a 4d or 5d metal that is really a metal, as many ruthenates and molybdates are.", "The remaining notes are on the crystal's structure and ground state.", "In its magnetic order, a distortion shifts atoms by up to 0.01 Å, which is averaged out in the structure that is given."]}, "run_times": {"this_property": ["HSE06 single point with band energies, 3 runs (36 atoms, 45 k-points, spin-polarised): from 2.8 min (bands at 16 k-points) to 3.2 min (bands at 17 k-points) on 32 vCPUs (AMD EPYC), summing to 8.9 min.", "PBEsol+U single point, 6 runs (36 atoms, 6 k-points, spin-polarised): 12 to 20 s each on 4 vCPUs (AMD EPYC), summing to 95 s.", "PBEsol+U search for the lowest filling of the orbitals (36 atoms, 6 k-points, spin-polarised, light settings): 40 s on 4 vCPUs (AMD EPYC).", "HSE06 single point with band energies (36 atoms, 45 k-points, bands at 17 k-points, spin-polarised): 27 min on 32 vCPUs (AMD EPYC).", "Together these used 19 vCPU-hours."]}}